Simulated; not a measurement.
{"formula": "Sc2Ir5GaSi2", "space_group": "P4/mbm", "property": "electric field gradients and quadrupole couplings", "method": {"name": "r²SCAN", "program": "dft", "known_error": "These runs use's own PAW data, which differ from the ground state's."}, "notes": ["The gradients are for atoms at rest. Vzz is the tensor's principal value of largest size. A coupling is the size of eQVzz/h, for the isotope's tabulated quadrupole moment Q (Stone, IAEA, INDC(NDS)-0833, 2021). A site's number counts its element's sites in the structure's order.", "Spin–orbit coupling is left out, which can move the gradients at and beside Ir. In our tests it moved some heavy elements' by next to nothing, and Bi's in Bi₂Se₃ by over half."], "caution": "Some of these results are doubtful; see the notes after them.", "structure": {"cell": {"a": 9.368, "c": 3.441}, "sites": [["Sc", "4g", 0.1732, 0.6732, 0], ["Ir", "2c", 0, 0.5, 0.5], ["Ir", "8j", 0.0699, 0.2072, 0.5], ["Ga", "2a", 0, 0, 0], ["Si", "4g", 0.3733, 0.8733, 0]], "relaxed_in": "r²SCAN", "starting_structure": "a calculated one from the Alexandria database"}, "values": {"sites": {"Sc": {"Vzz_1e21_V_per_m2": 2.57, "asymmetry": 0.24, "isotope": "45Sc", "quadrupole_coupling_size_MHz": 13.7, "highest_NQR_line_MHz": 2.92}, "Ir1": {"Vzz_1e21_V_per_m2": 15.7, "asymmetry": 0.7, "Vzz_axis": "along c", "isotope": "191Ir", "quadrupole_coupling_size_MHz": 310, "highest_NQR_line_MHz": 167}, "Ir2": {"Vzz_1e21_V_per_m2": 20.8, "asymmetry": 0.82, "Vzz_axis": "along c", "isotope": "191Ir", "quadrupole_coupling_size_MHz": 411, "highest_NQR_line_MHz": 227}, "Ga": {"Vzz_1e21_V_per_m2": 0.69, "asymmetry": 0.0, "isotope": "69Ga", "quadrupole_coupling_size_MHz": 2.87, "highest_NQR_line_MHz": 1.44}, "Si": {"Vzz_1e21_V_per_m2": -1.8, "asymmetry": 0.26}}}, "ground_state": {"method": "r²SCAN", "program": "dft", "energy_above_hull_meV_per_atom": 17, "magnetic_order": "none"}, "notes_on_the_results": {"notes": ["By Löwdin's projections in the DFT code, Ir1's d orbitals hold 8.12 electrons, and dxy + dx²−y² − (dxz + dyz)/2 − dz² is −0.06, with z along the axis of Vzz; Ir2's d orbitals hold 8.10 electrons, and dxy + dx²−y² − (dxz + dyz)/2 − dz² is −0.03, with z along the axis of Vzz. These counts move charge from anions to cations, so they compare only between sites with like neighbours, and to about 0.03 electron. A positive imbalance makes Vzz more positive, but uneven p orbitals, which aren't counted, often outweigh it.", "The gradient at Ir1 and Ir2 is less sure than the known error says.", "At Sc, Ga and Si, a coarser mesh of k-points may change the gradient by up to a quarter, or by 0.04 × 10²¹ V/m² where it is small.", "Where the asymmetry is near 1, Vzz's sign and axis say little."]}, "run_times": {"this_property": ["r²SCAN single point with electric field gradients (20 atoms, 600 k-points): 2.4 min on 4 vCPUs (Intel Xeon).", "r²SCAN single point with electric field gradients on a coarser k-mesh as a check (20 atoms, 288 k-points): 54 s on 4 vCPUs (Intel Xeon).", "r²SCAN single point (20 atoms, 288 k-points): 12 s on 16 vCPUs (AMD EPYC).", "Together these used 17 vCPU-minutes."]}}